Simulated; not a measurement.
{"formula": "KLi2AgI4", "space_group": "I-42m", "property": "refractive index and optical absorption", "method": {"name": "r²SCAN+rVV10 by independent particles, moved to HSE06's gap, without excitons, local fields, phonons or spin–orbit coupling", "program": "dft", "known_error": "In our tests on 54 crystals with direct gaps over 1.2 eV, it missed the refractive index measured below the gap by 3% on average, while Abbe numbers were about a quarter too high, and absorption near the edge was often only half the measured."}, "notes": ["The onsets rest on HSE06's gap, which is too narrow in such halides, and leave out excitons, which lower a real edge and so take back part of that error. In our tests on five, that gap lay from 1.5 eV under the measured edge of absorption to 0.3 above it.", "The remaining notes are on the crystal's structure and ground state.", "r²SCAN+rVV10 puts Cu's and Ag's filled d levels too high, so such a compound's gap is typically 1 to 2 eV too narrow, and can close.", "With spin–orbit coupling a gap in r²SCAN+rVV10 is usually too narrow, so it needn't be nearer the real one than the gap without."], "caution": "Some of these results are doubtful; see the notes after them.", "values": {"refractive_index_at_long_wavelengths": 1.92, "electronic_permittivity": 3.7, "refractive_index_at_589_nm": 1.98, "refractive_index_at_589_nm_by_polarisation": {"across c": 2.0, "along c": 1.94}, "birefringence_at_long_wavelengths": 0.06, "birefringence_at_589_nm": 0.066, "abbe_number": 22, "onset_of_direct_absorption_at_1_per_μm_eV": 4.31, "onset_above_band_gap_eV": 0.12, "onset_of_direct_absorption_at_10_per_μm_eV": 4.97, "direct_absorption_at_589_nm_per_μm": 0, "efficiency_of_an_ideal_solar_cell_0.5_μm_thick_by_direct_absorption_percent": 0.0}, "structure": {"cell": {"a": 7.733, "c": 9.074}, "sites": [["K", "2a", 0, 0, 0], ["Li", "4d", 0, 0.5, 0.25], ["Ag", "2b", 0, 0, 0.5], ["I", "8i", 0.2165, 0.2165, 0.3309]], "relaxed_in": "r²SCAN+rVV10", "starting_structure": "a calculated one from the Alexandria database"}, "ground_state": {"method": "r²SCAN+rVV10", "program": "dft", "energy_above_hull_meV_per_atom": 50, "magnetic_order": "none"}, "notes_on_the_results": {"notes": ["Every transition is moved up by 0.55 eV, which makes the least direct gap 4.30 eV, as in HSE06. The band gap in HSE06 is 4.20 eV, and without phonons nothing is absorbed between the two.", "The transition across r²SCAN+rVV10's least direct gap, at Γ, is allowed: its Kane energy 2|p|²/m is 6.74 eV, as a mean over polarisations (6.6 across c and 7.1 along c). That is summed over the 3 transitions within about 0.03 eV of the lowest.", "Up to 11 eV, the mean ε₂, smoothed by 0.1 eV, has peaks of 5.0 at 5.5 eV and 6.6 at 7.3 eV.", "Spin–orbit coupling, which is left out, narrows the least direct gap by 0.31 eV, and may move the onsets by as much.", "The remaining notes are on the crystal's structure and ground state.", "The crystal's relaxation moved far from the starting structure."]}, "run_times": {"this_property": ["HSE06 single point with band energies (8 atoms, 3×3×3 k-mesh, bands at 4 k-points): 18 s on 16 vCPUs (Intel Xeon).", "r²SCAN+rVV10 single point with independent-particle optics (8 atoms, 75 k-points, 98 bands, k·p interpolation between the k-points): 57 s on 4 vCPUs (Intel Xeon).", "r²SCAN+rVV10 single point with independent-particle optics (8 atoms, 75 k-points, 1 k-point for the optics, 23 empty bands): 27 s on 4 vCPUs (Intel Xeon).", "Together these used 10 vCPU-minutes."]}}